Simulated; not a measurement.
{"formula": "Cu2MgSnS4", "space_group": "I-42m", "property": "Mössbauer parameters", "of": {"nucleus": "119Sn"}, "method": {"name": "r²SCAN", "program": "dft", "known_error": "In our tests its isomer shifts missed 27 measured ones by 0.12 mm/s on average, and its splittings were typically a quarter off, and too large for tin(II)."}, "notes": ["The parameters are for atoms at rest. Velocities are for the γ ray of 23.87 keV. The splitting has the sign of eQVzz, for the excited level's tabulated quadrupole moment Q of −132 mb (Stone, IAEA, INDC(NDS)-0833, 2021).", "The isomer shift is against CaSnO₃ or SnO₂, from the density at the nucleus by a straight line that is fitted to the measured shifts of 27 sites. How well it ranks similar crystals hasn't been tested.", "Spin–orbit coupling is left out, which can move the gradients at and beside Sn. In our tests it moved some heavy elements' by next to nothing, and Bi's in Bi₂Se₃ by over half.", "The remaining notes are on the crystal's structure and ground state.", "r²SCAN puts Cu's and Ag's filled d levels too high, so such a compound's gap is typically 0.6 to 1.1 eV too narrow, and can close."], "structure": {"cell": {"a": 5.523, "c": 10.813}, "sites": [["Cu", "4d", 0, 0.5, 0.25], ["Mg", "2a", 0, 0, 0], ["Sn", "2b", 0, 0, 0.5], ["S", "8i", 0.2484, 0.2484, 0.3641]], "relaxed_in": "r²SCAN", "starting_structure": "a calculated one, made by putting other elements into a structure from the Materials Project or the Crystallography Open Database and relaxing it with the learned potential PET-OMat"}, "values": {"sites": {"Sn": {"isomer_shift_mm_per_s": 1.58, "quadrupole_splitting_mm_per_s": -0.02, "Vzz_1e21_V_per_m2": 0.25, "asymmetry": 0, "Vzz_axis": "along c"}}}, "ground_state": {"method": "r²SCAN", "program": "dft", "energy_above_hull_meV_per_atom": 19, "magnetic_order": "none"}, "notes_on_the_results": {"notes": ["By Löwdin's projections, Sn's valence shell holds 1.23 s and 1.98 p electrons, of which the p orbital along the axis of Vzz holds 0.64 electrons, and the two across it 0.67 each on average. These counts move charge from anions to cations, so they compare only between sites with like neighbours, and to about 0.03 electron. In our tests an imbalance of under 0.2 electron followed the gradient poorly. In a few test crystals an s electron was worth about +3.6 mm/s of shift, and a p electron −0.4."]}, "run_times": {"this_property": ["r²SCAN single point with electric field gradients (8 atoms, 245 k-points): 9 s on 4 vCPUs (AMD EPYC).", "r²SCAN single point (8 atoms, 245 k-points): 12 s on 4 vCPUs (AMD EPYC).", "Together these used 84 vCPU-seconds."]}}